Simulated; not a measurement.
{"formula": "Zr2SeS3", "space_group": "C2/m", "property": "point defect", "of": {"defect": "interstitial S"}, "method": {"name": "r²SCAN+rVV10 supercell at one k-point, searched from several starting structures in PBEsol, corrected for its size, and set against HSE06's band edges", "program": "VASP 6.6.1, with our DFT code for the band edges and the permittivity, and pydefect 0.10.1 for the correction"}, "notes": ["Charges from 0 to −2 were calculated, in a supercell of 48 atoms whose images lie 9.8 Å apart. There, at one mean-value k-point, away from Γ, VASP relaxed nine defect structures with PBEsol, and then, with r²SCAN+rVV10, the best at each charge that the defect held. A relaxation stops, often at its first step in the second functional, once it is predicted to gain under 4 meV more in the first or 8 meV in the second, and that gain is counted. One that runs out of steps may have up to 50 meV left. The size correction (after Kumagai and Oba) uses a static permittivity of 5 to 46 by axis.", "Only its likeliest places were calculated, so a lower one may have been missed. Only the nearest neighbours are listed, so longer bonds may be left out."], "caution": "Some of these results are doubtful; see the notes after them.", "values": {"host_band_gap_eV": 1.34, "stable_charges": [0, -2], "further_charges_may_be_stable": true, "transition_levels": [{"charges": "0/-2", "above_valence_band_eV": 1.09, "below_conduction_band_eV": 0.25}], "formation_energy_with_fermi_level_at_valence_band_top_eV": {"0": 1.39, "-1": 3.01, "-2": 3.57}, "formation_energy_with_fermi_level_in_mid_gap_eV": 1.39, "growth_for_these_energies": {"favours_the_defect": "most", "chemical_potentials_from_elements_at_0_K_eV": {"S": -0.61}, "in_equilibrium_with": ["the phases into which the crystal would decompose, in its place", "solid ZrSe₂ from the Materials Project", "solid ZrSe₂S from OQMD"]}, "opposite_growth": {"chemical_potentials_from_elements_at_0_K_eV": {"S": -1.3}, "in_equilibrium_with": ["the phases into which the crystal would decompose, in its place", "solid ZrS₂ from the Materials Project", "solid Zr₅S₈ (structure by analogy)"], "adds_to_formation_energy_eV": 0.69}}, "structure": {"cell": {"a": 16.075, "b": 3.707, "c": 12.832, "beta": 130.54}, "sites": [["Zr", "4i", 0.2457, 0, 0.1206], ["Zr", "4i", 0.2528, 0, 0.626], ["Se", "4i", 0.1209, 0, 0.6865], ["S", "4i", 0.1314, 0, 0.1949], ["S", "4i", 0.3677, 0, 0.0549], ["S", "4i", 0.3662, 0, 0.5518]], "relaxed_in": "r²SCAN+rVV10", "starting_structure": "a calculated one from the Alexandria database"}, "ground_state": {"method": "r²SCAN+rVV10", "program": "our DFT code", "energy_above_hull_meV_per_atom": 10, "magnetic_order": "none"}, "notes_on_the_results": {"notes": ["Aligned by the mean electrostatic potential, HSE06's valence-band top lies 0.24 eV below r²SCAN+rVV10's, and its conduction-band bottom 0.18 eV above r²SCAN+rVV10's, whose gap is 0.92 eV with the supercell's settings. Unless it is said below, a deep level stays put while those edges move, so its depth changes by that edge's shift.", "The level (0/−2) takes more than one electron at once (negative U), and there the charge −1 lies 0.53 eV higher.", "At a charge of −2, it has 3 Zr at 2.55 Å and 3 S at 2.71 Å. At a charge of 0, it has 1 S at 2.06 Å, and one S atom has moved 1.1 Å away from it.", "These energies put the crystal 10 meV per atom above its competing phases of other formulas, which is within the functional's error, so it is taken as level with them, which narrows the chemical potentials' range or fixes them. From its element at 0 K, whatever else that would form, it costs 0.61 eV less.", "No run was made at a positive charge, since the search stops where PBEsol shows no level of the defect's own for more holes, so such a state isn't ruled out. That near the conduction-band bottom, and at so high a charge, (0/−2) may not lie in the gap at all, given the error of the correction for the cell's size. Not every starting structure settled in the search for a distortion that traps a hole at a charge of −2, so a lower state at a charge of −1 may have been missed.", "The remaining notes are on the crystal's structure and ground state.", "At its size, the gap in r²SCAN+rVV10 is typically 20 to 40% too narrow, by our tests, and can be under half the real one."], "on_the_method": {"known_error": "This sort of defect wasn't checked systematically, but donors' levels deeper than 0.1 eV were 0.4 eV from measured ones on average, and anion vacancies' 0.6 eV; formation energies were 0.5 eV off for Schottky and Frenkel pairs, nearly all in halides, and a like calculation of neutral oxygen vacancies was 0.8 eV off."}}, "run_times": {"this_property": ["Our DFT code, r²SCAN single point, 2 runs (12 atoms): 14 s (36 k-points) and 24 s (135 k-points) on 4 vCPUs (AMD EPYC).", "Our DFT code, r²SCAN single point with band energies, 2 runs (12 atoms, 80 k-points): 9 s (bands at 69 k-points) and 15 s (bands at 157 k-points) on 16 vCPUs (AMD EPYC).", "Our DFT code, HSE06 single point with band energies (12 atoms, 60 k-points, bands at 4 k-points): 2.8 min on 16 vCPUs (AMD EPYC).", "Our DFT code, r²SCAN single point with band energies (12 atoms, 81 k-points, bands at 4 k-points): 12 s on 4 vCPUs (AMD EPYC).", "Our DFT code, r²SCAN DFPT Γ-point phonons, permittivity and Born charges with their ground state (12 atoms, 80 k-points, 320-point k-mesh for the density and further k-points of its own for the field's response): 2.5 min on 16 vCPUs (AMD EPYC).", "pydefect, finite-size charge corrections, 6 runs: 2 to 4 s each on 4 vCPUs (AMD EPYC), summing to 19 s.", "Its runs, timed or not, include those on the perfect crystal, and any on an element, but not those behind its hull of competing phases."]}}